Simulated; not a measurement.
{"formula": "CuIn", "space_group": "C2/m", "property": "relaxed structure and formation energy", "method": {"name": "r²SCAN", "program": "dft", "known_error": "On alloys and other crystals with few anions or none in our tests, it missed measured formation enthalpies by 0.05 eV per atom and volumes by 1.5% on average. Its competing phases and elements may have used any of our builds. Put on one zero, their energies agreed within 0.13 meV per atom in nine of ten, but about one magnetic run in fifty ended in another state."}, "notes": ["A learned potential took the relaxation's first steps, and DFT finished it. No distortion of lower symmetry was looked for, except any that an order of spins or orbitals brings, so the crystal may be unstable against one.", "The hull is built from a list of measured and predicted phases of these elements, in the same method. Most of those were relaxed by a learned potential and then loosely by DFT, which in a few left the potential's cell as it was.", "In our tests the cohesive energies of 22 transition metals missed by 0.4 eV per atom on average, and a compound carries its elements' errors in proportion.", "The states at the Fermi level are averaged over about 0.1 eV.", "A label such as Cu1 counts that element's sites, in the structure's order.", "The formation energy is relative to fcc Cu and tetragonal In."], "structure": {"cell": {"a": 12.679, "b": 4.436, "c": 7.406, "beta": 124.04}, "sites": [["Cu", "2a", 0, 0, 0], ["Cu", "4i", 0.116, 0, 0.7887], ["Cu", "4i", 0.2537, 0, 0.2231], ["In", "2d", 0, 0.5, 0.5], ["In", "4i", 0.1527, 0, 0.4553], ["In", "4i", 0.3767, 0, 0.9932]], "relaxed_in": "r²SCAN", "before_relaxation": {"source": "a calculated one from the Open Quantum Materials Database", "space_group": "C2/m", "cell": {"a": 12.856, "b": 4.452, "c": 7.453, "beta": 124.51}, "sites": [["Cu", "2a", 0, 0, 0], ["Cu", "4i", 0.1163, 0, 0.7872], ["Cu", "4i", 0.2537, 0, 0.2227], ["In", "2d", 0, 0.5, 0.5], ["In", "4i", 0.153, 0, 0.4546], ["In", "4i", 0.3786, 0, 0.9941]]}}, "values": {"formation_energy_eV_per_atom": -0.034, "energy_above_hull_meV_per_atom": 27, "cohesive_energy_eV_per_atom": 3.18, "band_gap_eV": 0.0, "states_at_fermi_level_per_eV_per_atom": 0.24, "unenhanced_sommerfeld_coefficient_mJ_per_K2_per_mol_of_atoms": 0.56, "density_g_per_cm3": 8.58, "volume_Å3_per_atom": 17.26, "magnetic_order": "none", "dimensions_of_bonding": 3, "is_polar": false, "nearest_neighbours_Å": {"Cu–In": 2.61, "Cu–Cu": 2.67}, "neighbours": {"Cu1": "4 Cu (2 at 2.67 and 2 at 2.68 Å) and 6 In (4 at 2.70 and 2 at 2.79 Å)", "Cu2": "4 Cu (1 at 2.67, 1 at 2.68 and 2 at 2.80 Å) and 7 In at 2.72 to 2.85 Å", "Cu3": "7 In at 2.61 to 2.97 Å and 4 Cu (2 at 2.67 and 2 at 2.80 Å)", "In1": "6 Cu (2 at 2.61 and 4 at 2.85 Å) and 6 In (4 at 3.08 and 2 at 3.16 Å)", "In2": "6 Cu at 2.66 to 2.97 Å and 5 In (2 at 3.08, 2 at 3.10 and 1 at 3.36 Å)", "In3": "8 Cu at 2.69 to 2.88 Å and 3 In (1 at 3.07, 1 at 3.16 and 1 at 3.36 Å)"}, "lowest_mixture_of_other_formulas": [{"formula": "Cu10In7", "space_group": "C2/m", "share_of_atoms": 0.654, "formation_energy_eV_per_atom": -0.051, "structure_is_from": "the Materials Project"}, {"formula": "CuIn2", "space_group": "Fm-3m", "share_of_atoms": 0.346, "formation_energy_eV_per_atom": -0.078, "structure_is_by_analogy": true}], "energy_above_that_mixture_meV_per_atom": 26}, "notes_on_the_results": {"notes": ["The crystal lies 27 meV per atom above another structure of this formula, one from Alexandria in space group P6/mmm. That structure has a formation energy of −0.061 eV per atom and 18.4 Å³ per atom, and is listed with 6 atoms in its primitive cell. On its own mesh of k-points, that structure's gap is zero in r²SCAN.", "The relaxed crystal is itself among the listed phases, one built by analogy.", "No lower state came from starting with parallel spins."]}, "run_times": {"relaxation_and_ground_state": ["The learned potential PET-MAD, first guess at the structure, which DFT may not use (10 atoms): 19 s on 4 vCPUs (AMD EPYC).", "r²SCAN single point, 2 runs (10 atoms): 19 s (192 k-points, light settings) and 22 s (60 k-points, spin-polarised) on 4 vCPUs (Intel Xeon).", "r²SCAN single point, 3 runs (10 atoms): from 5 s (192 k-points, spin-polarised, light settings) to 14 s (540 k-points) on 16 vCPUs, summing to 30 s.", "r²SCAN relaxation, 2 runs (10 atoms): 10 s (240 k-points, 5 steps) and 13 s (540 k-points, 4 steps) on 16 vCPUs (AMD EPYC).", "r²SCAN single point with band energies (10 atoms, 270 k-points, bands at 362 k-points): 13 s on 16 vCPUs (AMD EPYC).", "Together these used 22 vCPU-minutes."]}}